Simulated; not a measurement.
{"formula": "CaMnOS", "space_group": "Pnma", "property": "Bader charges", "method": {"name": "r²SCAN, with Bader's analysis of the density", "program": "our DFT code", "known_error": "In our tests on over 100 crystals, our DFT code's and VASP's mean charges of an element differed by 0.01 e in the median, and by about 0.3 e at most, in perchlorates, where our DFT code's match a calculation with all the electrons."}, "notes": ["A Bader charge is not an oxidation state: in a salt it's usually smaller, and in an alloy it also counts how the atoms share the space.", "Our own script averages the atoms' charges, and gives any maximum of the density on a bond between two like atoms of a non-metal or metalloid to those atoms.", "The remaining notes are on the crystal's structure and ground state.", "r²SCAN can choose the wrong magnetic order, or give one to a crystal that really has none."], "caution": "The crystal's structure or ground state is in some doubt; see the notes after the results.", "values": {"mean_charges_e": {"Ca": 1.55, "Mn": 1.29, "O": -1.42, "S": -1.42}, "mean_basin_volumes_Å3": {"Ca": 12.9, "Mn": 13.1, "O": 16.2, "S": 30.2}}, "structure": {"cell": {"a": 5.754, "b": 3.765, "c": 13.37}, "sites": [["Ca", "4c", 0.2503, 0.25, 0.0856], ["Mn", "4c", 0.3421, 0.25, 0.8091], ["O", "4c", 0.1879, 0.25, 0.679], ["S", "4c", 0.257, 0.25, 0.4174]], "relaxed_in": "r²SCAN", "starting_structure": "a calculated one from the Open Quantum Materials Database"}, "ground_state": {"method": "r²SCAN", "program": "our DFT code", "energy_above_hull_meV_per_atom": 0, "magnetic_order": "antiferromagnetic"}, "notes_on_the_results": {"notes": ["The remaining notes are on the crystal's structure and ground state.", "Without a U, the gap in r²SCAN of a compound with moments on an open d shell can be several times too narrow."]}, "run_times": {"this_property": ["Our DFT code, r²SCAN single point with Bader charges (32 atoms, 80 k-points, spin-polarised): 66 s on 16 vCPUs (Intel Xeon)."]}}